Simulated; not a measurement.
{"formula": "NiIr", "space_group": "C2/m", "property": "plasma frequency and Fermi velocity", "method": {"name": "r²SCAN", "program": "The DFT code and BoltzTraP2 26.3.1", "known_error": "In our tests on 28 metals, its plasma frequencies missed the measured ones by 13% in the median and were mostly too high, most of all in the magnets Fe and FeSn, at 1.7 and 2.6 times the measured."}, "notes": ["BoltzTraP2 interpolated the bands from 4736 irreducible k-points. The sums over the Fermi surface are at 300 K, without spin–orbit coupling. The plasma frequency is Drude's, unscreened. All electrons are taken to have one mean free path λ, which isn't calculated. Correlations that make electrons heavier are left out.", "These are the figures of the magnetic order that is given, and can change much with that order."], "caution": "The crystal's structure or ground state is in some doubt; see the notes after the results.", "values": {"plasma_frequency_eV": 4.19, "rms_fermi_velocity_1e5_m_per_s": 2.9, "resistivity_times_mean_free_path_1e-16_ohm_m2": 9.13, "lowest_plasma_frequency_eV": 3.6, "highest_plasma_frequency_eV": 4.87, "resistivity_times_mean_free_path_along_best_axis_1e-16_ohm_m2": 6.98, "resistivity_times_mean_free_path_along_worst_axis_1e-16_ohm_m2": 11.8}, "structure": {"cell": {"a": 9.472, "b": 2.696, "c": 4.396, "beta": 116.8}, "sites": [["Ni", "4i", 0.1273, 0, 0.2993], ["Ir", "4i", 0.3769, 0, 0.1997]], "relaxed_in": "r²SCAN", "starting_structure": "a calculated one from the Alexandria database"}, "ground_state": {"method": "r²SCAN", "program": "dft", "energy_above_hull_meV_per_atom": 52, "magnetic_order": "antiferromagnetic"}, "notes_on_the_results": {"notes": ["The plasma frequency is 4.87 eV along b, 4.00 at 9° from c and 3.60 at 9° from the normal to the bc plane, with a root mean square of 4.19. On their own k-mesh, these sums have 1.00 states per eV and atom at the Fermi level.", "The resistivity times λ is 6.98 × 10⁻¹⁶ Ω m² along b, 9.96 at 14° from c and 11.8 at 14° from the normal to the bc plane, with a harmonic mean of 9.13.", "The remaining notes are on the crystal's structure and ground state.", "The crystal lies 52 meV per atom above another structure of this formula, one from Alexandria in space group I4_1/amd.", "DFT often gives a metal weak moments that the real one lacks, so this one's may not be real."]}, "run_times": {"this_property": ["r²SCAN single point with band energies, 18 runs (8 atoms, 2,160 k-points, spin-polarised): from 31 s to 80 s (both of those: bands at 320 k-points) on 16 vCPUs, summing to 15 min.", "BoltzTraP2, band interpolation and Boltzmann transport, 3 runs (8 atoms, 24 bands): from 13 s (205 irreducible k-points) to 34 s (1,574 irreducible k-points) on 4 vCPUs (AMD EPYC), summing to 63 s.", "BoltzTraP2, band interpolation and Boltzmann transport (8 atoms, 24 bands, 4,736 irreducible k-points): 64 s on 32 vCPUs (Intel Xeon).", "Together these used 4.5 vCPU-hours."]}}